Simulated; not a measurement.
{"formula": "Ta2VPtN", "space_group": "P4/mmm", "property": "Bader charges", "method": {"name": "r²SCAN, with Bader's analysis of the density", "program": "our DFT code", "known_error": "In our tests on over 100 crystals, our DFT code's and VASP's mean charges of an element differed by 0.01 e in the median, and by about 0.3 e at most, in perchlorates, where our DFT code's match a calculation with all the electrons."}, "notes": ["A Bader charge is not an oxidation state: in a salt it's usually smaller, and in an alloy it also counts how the atoms share the space.", "Our own script averages the atoms' charges, and gives any maximum of the density on a bond between two like atoms of a non-metal or metalloid to those atoms.", "Electrons between the atoms, as in an electride, count as an atom's unless the density has a maximum there.", "The values leave out spin–orbit coupling.", "The remaining notes are on the crystal's structure and ground state.", "r²SCAN can give a metal moments that are too large, or that the real one lacks, and can choose the wrong order."], "values": {"mean_charges_e": {"Ta": 1.43, "V": 1.09, "Pt": -2.0, "N": -1.95}, "mean_basin_volumes_Å3": {"Ta": 13.4, "V": 10.3, "Pt": 23.7, "N": 9.4}}, "structure": {"cell": {"a": 4.191, "c": 3.992}, "sites": [["Ta", "2e", 0, 0.5, 0.5], ["V", "1a", 0, 0, 0], ["Pt", "1c", 0.5, 0.5, 0], ["N", "1b", 0, 0, 0.5]], "relaxed_in": "r²SCAN", "starting_structure": "a calculated one from the Alexandria database"}, "ground_state": {"method": "r²SCAN", "program": "our DFT code", "energy_above_hull_meV_per_atom": 54, "magnetic_order": "antiferromagnetic"}, "run_times": {"this_property": ["Our DFT code, r²SCAN single point with Bader charges (10 atoms, 648 k-points, spin-polarised): 27 s on 16 vCPUs (AMD EPYC)."]}}